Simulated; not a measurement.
{"formula": "La3InGe2", "space_group": "Immm", "property": "relaxed structure and formation energy", "method": {"name": "r²SCAN", "program": "dft", "known_error": "On alloys and other crystals with few anions or none in our tests, it missed measured formation enthalpies by 0.05 eV per atom and volumes by 1.5% on average. Its competing phases and elements may have used any of our builds. Put on one zero, their energies agreed within 0.13 meV per atom in nine of ten, but about one magnetic run in fifty ended in another state."}, "notes": ["A learned potential took the relaxation's first steps, and DFT finished it. No distortion of lower symmetry was looked for, except any that an order of spins or orbitals brings, so the crystal may be unstable against one.", "The hull is built from a list of measured and predicted phases of these elements, in the same method. Most of those were relaxed by a learned potential and then loosely by DFT, which in a few left the potential's cell as it was.", "The states at the Fermi level are averaged over about 0.1 eV.", "A label such as La1 counts that element's sites, in the structure's order.", "The formation energy is relative to double hcp La, tetragonal In and diamond Ge.", "Our list of phases has no other structure of this formula, so none was compared."], "caution": "Some of these results are doubtful; see the notes after them.", "structure": {"cell": {"a": 4.549, "b": 4.674, "c": 16.357}, "sites": [["La", "2a", 0, 0, 0], ["La", "4j", 0.5, 0, 0.3266], ["In", "2c", 0.5, 0.5, 0], ["Ge", "4j", 0.5, 0, 0.1393]], "relaxed_in": "r²SCAN", "before_relaxation": {"source": "a calculated one from the Alexandria database", "space_group": "Immm", "cell": {"a": 4.557, "b": 4.661, "c": 16.364}, "sites": [["La", "2a", 0, 0, 0], ["La", "4j", 0.5, 0, 0.3263], ["In", "2c", 0.5, 0.5, 0], ["Ge", "4j", 0.5, 0, 0.1388]]}}, "values": {"formation_energy_eV_per_atom": -0.788, "energy_above_hull_meV_per_atom": 108, "cohesive_energy_eV_per_atom": 4.45, "band_gap_eV": 0.0, "states_at_fermi_level_per_eV_per_atom": 0.71, "unenhanced_sommerfeld_coefficient_mJ_per_K2_per_mol_of_atoms": 1.68, "density_g_per_cm3": 6.46, "volume_Å3_per_atom": 28.98, "magnetic_order": "ferromagnetic", "kind_of_order_is_decided_in_this_method": false, "net_moment_μB_per_formula_unit": 0.18, "dimensions_of_bonding": 3, "is_polar": false, "nearest_neighbours_Å": {"La–Ge": 3.06, "La–In": 3.26}, "neighbours": {"La1": "4 Ge at 3.22 Å, 4 In at 3.26 Å and 4 La at 3.68 Å", "La2": "5 Ge (1 at 3.06 and 4 at 3.31 Å), 2 In at 3.64 Å and 2 La at 3.68 Å", "In": "8 La (4 at 3.26 and 4 at 3.64 Å) and 4 Ge at 3.26 Å [cuboctahedron]", "Ge": "7 La (1 at 3.06, 2 at 3.22 and 4 at 3.31 Å) and 2 In at 3.26 Å"}, "lowest_mixture_of_other_formulas": [{"formula": "La4Ge3", "space_group": "I-43d", "share_of_atoms": 0.667, "formation_energy_eV_per_atom": -0.974, "structure_is_by_analogy": true}, {"formula": "LaIn2", "space_group": "Imma", "share_of_atoms": 0.214, "formation_energy_eV_per_atom": -0.67, "structure_is_from": "the Materials Project"}, {"formula": "La2InGe2", "space_group": "P4/mbm", "share_of_atoms": 0.119, "formation_energy_eV_per_atom": -0.868, "structure_is_from": "the Materials Project"}], "energy_above_that_mixture_meV_per_atom": 108}, "notes_on_the_results": {"notes": ["The magnetic order is undecided, since the lowest states are too close to rank with confidence. DFT often gives a metal weak moments that the real one lacks, so this one's may not be real."]}, "run_times": {"relaxation_and_ground_state": ["The learned potential PET-MAD, first guess at the structure, which DFT may not use (6 atoms): 12 s on 4 vCPUs (AMD EPYC).", "r²SCAN single point, 10 runs (6 atoms): from 10 s (240 k-points, light settings) to 58 s (512 k-points, spin-polarised) on 4 vCPUs (Intel Xeon), summing to 4.5 min.", "r²SCAN single point, 3 runs (12 atoms, 120 k-points, spin-polarised, light settings): 12 to 17 s each on 16 vCPUs (Intel Xeon), summing to 45 s.", "r²SCAN relaxation (6 atoms, 243 k-points, 5 steps): 15 s on 4 vCPUs (Intel Xeon).", "r²SCAN single point with band energies (6 atoms, 512 k-points, bands at 215 k-points, spin-polarised): 44 s on 16 vCPUs (Intel Xeon).", "Together these used 43 vCPU-minutes."]}}